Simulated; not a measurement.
{"formula": "Zr6CrSb2", "space_group": "P-62m", "property": "Mössbauer parameters", "of": {"nucleus": "121Sb"}, "method": {"name": "r²SCAN", "program": "dft", "known_error": "In our tests its isomer shifts missed 16 measured ones by 0.5 mm/s on average, and its quadrupole couplings missed 83 measured ones of various elements, three of them Sb's, by 10% in the median."}, "notes": ["The parameters are for atoms at rest. Velocities are for the γ ray of 37.13 keV. The coupling is eQVzz, for the ground level's tabulated quadrupole moment Q of −543 mb (Stone, IAEA, INDC(NDS)-0833, 2021).", "The hyperfine field rests on the calculated magnetic order, leaves out its orbital and dipolar parts, and isn't given as a value. At Sb in Pd₂MnSb it was 15% too large (Phys. Rev. C 13, OSTI 7362589).", "The isomer shift is against InSb, from the density at the nucleus by a straight line that is fitted to the measured shifts of 16 sites. In our tests that line put InSb itself at +0.47 mm/s, and not at zero. How well it ranks similar crystals hasn't been tested.", "Spin–orbit coupling is left out, which can move the gradients at and beside Sb. In our tests it moved some heavy elements' by next to nothing, and Bi's in Bi₂Se₃ by over half.", "The gradients are those of the magnetic state, whose order, uneven filling of the orbitals or slight distortion can give a site a gradient or an asymmetry that the structure's symmetry forbids.", "The remaining notes are on the crystal's structure and ground state.", "r²SCAN puts the magnetic metals Cr, Fe and Co too low in energy beside many of their compounds, so one that has been made can seem unstable, most of all where that element is among its competing phases.", "r²SCAN can give a metal moments that are too large, or that the real one lacks, and can choose the wrong order."], "caution": "The crystal's structure or ground state is in some doubt; see the notes after the results.", "structure": {"cell": {"a": 7.783, "c": 3.766}, "sites": [["Zr", "3f", 0.4016, 0, 0], ["Zr", "3g", 0.7559, 0, 0.5], ["Cr", "1a", 0, 0, 0], ["Sb", "2d", "1/3", "2/3", 0.5]], "relaxed_in": "r²SCAN", "starting_structure": "a calculated one from the Alexandria database"}, "values": {"sites": {"Sb": {"isomer_shift_mm_per_s": 2.12, "quadrupole_coupling_mm_per_s": -0.9, "Vzz_1e21_V_per_m2": 2.06, "asymmetry": 0.08, "Vzz_axis": "along c", "contact_hyperfine_field_T": null}}}, "ground_state": {"method": "r²SCAN", "program": "dft", "energy_above_hull_meV_per_atom": 28, "magnetic_order": "antiferromagnetic", "kind_of_order_is_decided_in_this_method": false}, "notes_on_the_results": {"notes": ["At Sb the calculation gives a contact hyperfine field of size 1.7 T.", "By Löwdin's projections, Sb's valence shell holds 1.48 s and 3.79 p electrons, of which the p orbital along the axis of Vzz holds 1.24 electrons, and the two across it 1.27 each on average. These counts move charge from anions to cations, so they compare only between sites with like neighbours, and to about 0.03 electron. In our tests an imbalance of under 0.2 electron followed the gradient poorly. In a few test crystals an s electron was worth about −19 mm/s of shift, and a p electron +1.", "The remaining notes are on the crystal's structure and ground state.", "The magnetic order is undecided, since the lowest states are too close to rank with confidence."]}, "run_times": {"this_property": ["r²SCAN single point with electric field gradients, 2 runs (18 atoms, spin-polarised): 74 s (240 k-points) and 2.2 min (504 k-points) on 16 vCPUs (AMD EPYC).", "r²SCAN single point (18 atoms, 312 k-points, spin-polarised): 2.7 min on 16 vCPUs (AMD EPYC).", "Together these used 99 vCPU-minutes."]}}